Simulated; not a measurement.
{"formula": "RbNa2PuBr6", "space_group": "R3", "property": "magnetic ground state among collinear orders", "method": {"name": "r²SCAN+rVV10", "program": "dft", "known_error": "On compounds of Ce, Yb and the actinides in our tests, it told rightly whether a magnet has a net moment or is an antiferromagnet in 29 of 41, and gave moments to 30 of 43 that have no magnetic order."}, "notes": ["The moments are spins alone, and a site's is that within a sphere whose radius is about 0.4 of its atom's shortest bond.", "The values with spin–orbit coupling rest on a further run, with no atom moved and the spins started along c. All the others leave it out. A small change in an actinide's spin doesn't show that the coupling matters little.", "A partly filled 5f shell has several states in r²SCAN, and a calculation can end in one that is up to 0.1 eV per atom above the lowest, with another gap and another ranking of the magnetic orders.", "The moments on plutonium are the spins alone, without the orbital moment, which opposes the spin and is usually as large or larger. The real moments on plutonium, and their order, may be quite different, or they may vanish. With five 5f electrons plutonium's real moment is about 1 μB at most, and with six it is zero, so a larger spin here doesn't mean a larger real moment.", "r²SCAN puts the filled 5f levels of plutonium too high and the empty ones too low, so the real gap may be much wider than r²SCAN's, as it was by 1.5 to 2 eV in our tests of three dioxides.", "With spin–orbit coupling a gap in r²SCAN+rVV10 is usually too narrow, so it needn't be nearer the real one than the gap without."], "caution": "Some of these results are doubtful; see the notes after them.", "structure": {"cell": {"a": 7.537, "c": 20.496}, "sites": [["Rb", "3a", 0, 0, 0], ["Na", "3a", 0, 0, 0.2027], ["Na", "3a", 0, 0, 0.7197], ["Pu", "3a", 0, 0, 0.5265], ["Br", "9b", 0.0053, 0.3316, 0.1219], ["Br", "9b", 0.0904, 0.7444, 0.285]], "relaxed_in": "r²SCAN+rVV10", "starting_structure": "a calculated one from the Alexandria database"}, "values": {"magnetic_order": "ferromagnetic", "kind_of_order_is_decided_in_this_method": false, "net_moment_μB_per_formula_unit": 5.0, "magnetisation_T": 0.17, "site_moments_μB": {"Pu": 4.81}, "with_spin_orbit": {"sizes_of_spin_moments_μB": {"Pu": 4.64}, "net_spin_moment_μB_per_formula_unit": 4.86}, "without_it_on_the_same_k_points": {"sizes_of_spin_moments_μB": {"Pu": 4.81}, "net_spin_moment_μB_per_formula_unit": 5.0}, "list_of_orders_from_another_structure_or_filling": [{"order": "spins opposed in 2/3 of the Pu–Pu pairs at 7.48 Å and 2/3 at 8.16 Å", "energy_meV_per_magnetic_atom": -23}, {"order": "spins opposed in none of the Pu–Pu pairs at 7.48 Å and all at 8.16 Å", "energy_meV_per_magnetic_atom": -0.2}, {"order": "parallel spins", "energy_meV_per_magnetic_atom": 0}, {"order": "spins opposed in 2/3 of the Pu–Pu pairs at 7.48 Å and 1/3 at 8.16 Å", "energy_meV_per_magnetic_atom": 0.4}]}, "ground_state": {"method": "r²SCAN+rVV10", "program": "dft", "energy_above_hull_meV_per_atom": 47}, "notes_on_the_results": {"notes": ["By their coarse meshes of k-points, the list's energies can be several meV off.", "The magnetic order is undecided, since the lowest states are too close to rank with confidence. One of them has opposed spins and no net moment, and the values are for another.", "This is the lowest state found from four collinear starts. The list's distances and energies, per Pu, are from rougher runs with fewer k-points, on the structure to which parallel spins first relaxed. With the two compared states relaxed and with the full k-points, the best other state lies 0.1 meV per Pu higher.", "Parallel spins gain 33 meV per Pu by a distortion that changes the crystal's symmetry, to which an opposed order led, and the comparison allows for that. Much of that gain may come from another filling of the f orbitals, and not from the atoms' moves.", "A distortion to a lower symmetry strains the crystal by up to 0.2% and shifts atoms by up to 0.04 Å, which is averaged out in the structure that is given. Before that averaging, Pu has 6 Br at 2.87 to 2.91 Å.", "The list is from before parallel spins gained 33 meV per Pu, so its differences hold much of that gain, and aren't couplings of the spins."]}}